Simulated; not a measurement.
{"formula": "CaCr3(P2O7)2", "space_group": "P2_1/c", "property": "magnetic ground state among collinear orders", "method": {"name": "r²SCAN+U (U = 1 eV on Cr)", "program": "dft", "known_error": "On oxides and halides with a U in our tests, it told rightly whether a magnet has a net moment or is an antiferromagnet in 158 of 184, missed measured ordered moments by 0.3 μB on average, and gave an order to 10 of 11 that really have none. Its competing phases and elements may have used any of our builds. Put on one zero, their energies agreed within 0.13 meV per atom in nine of ten, but about one magnetic run in fifty ended in another state."}, "notes": ["The moments are spins alone, and a site's is that within a sphere whose radius is about 0.4 of its atom's shortest bond.", "A label such as Cr1 counts that element's sites, in the structure's order.", "In our tests on oxides, the gap in r²SCAN with a U missed measured ones by 0.5 eV on average, and was about as often too wide as too narrow."], "caution": "Some of these results are doubtful; see the notes after them.", "structure": {"cell": {"a": 7.407, "b": 7.716, "c": 9.605, "beta": 109.6}, "sites": [["Ca", "2a", 0, 0, 0], ["Cr", "2b", 0.5, 0, 0], ["Cr", "4e", 0.3167, 0.1349, 0.483], ["P", "4e", 0.0885, 0.0545, 0.697], ["P", "4e", 0.3829, 0.7116, 0.1945], ["O", "4e", 0.12, 0.5146, 0.8315], ["O", "4e", 0.1307, 0.1913, 0.5975], ["O", "4e", 0.1766, 0.6263, 0.1639], ["O", "4e", 0.1875, 0.0932, 0.8608], ["O", "4e", 0.3363, 0.6143, 0.616], ["O", "4e", 0.494, 0.5957, 0.1256], ["O", "4e", 0.4727, 0.7169, 0.3638]], "relaxed_in": "r²SCAN+U (U = 1 eV on Cr)", "starting_structure": "a calculated one from the Materials Project"}, "values": {"magnetic_order": "antiferromagnetic", "kind_of_order_is_decided_in_this_method": true, "net_moment_μB_per_formula_unit": 0.0, "site_moments_μB": {"Cr1": [3.2, -3.2], "Cr2": [3.14, -3.14]}, "list_of_orders": [{"order": "the ground state's order (spins opposed in all of the Cr1–Cr2 pairs at 3.17 Å, all of the Cr2–Cr2 pairs at 3.38 Å, half of the Cr1–Cr2 pairs at 4.78 Å and none of the Cr2–Cr2 pairs at 5.20 Å)", "energy_meV_per_magnetic_atom": -21}, {"order": "spins opposed in all of the Cr1–Cr2 pairs at 3.17 Å, all of the Cr2–Cr2 pairs at 3.38 Å, half of the Cr1–Cr2 pairs at 4.78 Å and all of the Cr2–Cr2 pairs at 5.20 Å", "energy_meV_per_magnetic_atom": -20}, {"order": "spins opposed in all of the Cr1–Cr2 pairs at 3.17 Å, none of the Cr2–Cr2 pairs at 3.38 Å, none of the Cr1–Cr2 pairs at 4.78 Å and none of the Cr2–Cr2 pairs at 5.20 Å", "energy_meV_per_magnetic_atom": -19.2}, {"order": "parallel spins", "energy_meV_per_magnetic_atom": 0}]}, "ground_state": {"method": "r²SCAN+U", "program": "dft", "energy_above_hull_meV_per_atom": 59}, "notes_on_the_results": {"notes": ["By their coarse meshes of k-points, the list's energies can be several meV off.", "Spins are opposed in all of the Cr1–Cr2 pairs at 3.11 Å and in all of the Cr2–Cr2 pairs at 3.35 Å.", "This is the lowest state found from 20 collinear starts. The list's distances and energies, per Cr, are from rougher runs with fewer k-points, on the structure relaxed from parallel spins. With the two compared states relaxed and with the full k-points, this state lies 26 meV per Cr below parallel spins. The list leaves out further states, from −18.9 up.", "The electrons with a U may settle in several states, and this is the lowest that a search found in this cell."]}}